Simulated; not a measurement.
{"formula": "MgZnS2", "space_group": "P3m1", "property": "large polarons", "method": {"name": "r²SCAN, by Fröhlich's model and Feynman's solution of it, from the band masses, the Born charges and the vibrations at Γ", "program": "dft", "known_error": "In our tests on six simple semiconductors and halides, the electrons' coupling lay within 20% of the value that follows from measurements in five (listed by Devreese, arXiv:cond-mat/0004497) and was half of it in CuCl (whose measured phonon we took from memory), and holes, edges of d or f bands and compounds of Pb, Bi or Po weren't tested."}, "notes": ["Masses are in electron masses, at the polar phonons' energy from each band edge, and α is the Fröhlich coupling. The model leaves out short-range forces, which can trap a carrier whatever its α.", "The remaining notes are on the crystal's structure and ground state.", "The gap in r²SCAN is typically 20 to 30% too narrow, by our tests."], "values": {"electron_frohlich_coupling": 0.724, "electron_polaron_binding_meV": 34, "electron_polaron_mass_m_e": 0.26, "hole_frohlich_coupling": 1.59, "hole_polaron_binding_meV": 75, "hole_polaron_mass_m_e": 1.8, "mean_longitudinal_polar_phonon_meV": 46}, "structure": {"cell": {"a": 3.91, "c": 6.384}, "sites": [["Mg", "1a", 0, 0, 0], ["Zn", "1b", "1/3", "2/3", 0.498], ["S", "1a", 0, 0, 0.6145], ["S", "1b", "1/3", "2/3", 0.132]], "relaxed_in": "r²SCAN", "starting_structure": "a calculated one from the Open Quantum Materials Database"}, "ground_state": {"method": "r²SCAN", "program": "dft", "energy_above_hull_meV_per_atom": 32, "magnetic_order": "none"}, "notes_on_the_results": {"notes": ["ε∞ is 4.55 and ε₀ is 7.56, and 1/ε∞ − 1/ε₀, as a mean over directions, is 0.0876. The longitudinal polar modes that screen most lie between 34 and 52 meV.", "Electrons, at Γ: the conductivity mass is 0.23, and α uses ⟨√m⟩² = 0.23. Summed over the polar modes, α is 0.72, and with a mean phonon of 46 meV the length √(ħ/2mω) is 19.1 Å. The polaron is bound by 33.6 meV, and its mass is 0.26.", "Holes, at Γ: the conductivity mass is 1.3, and α uses ⟨√m⟩² = 1.1, over 2 bands. Summed over the polar modes, α is 1.59, and with a mean phonon of 46 meV the length √(ħ/2mω) is 8.7 Å. The polaron is bound by 74.8 meV, and its mass is 1.8. With the band's anisotropy, the coupling is taken to add to the polaron's mass as α = 1.93 would in a round band. The bands' mixing, which is left out, would make the polaron heavier. By direction and band, the masses run from about 0.21 to 3.5 or more, so one mass stands for them only roughly."]}, "run_times": {"this_property": ["r²SCAN DFPT Γ-point phonons, permittivity and Born charges with their ground state (4 atoms, 144 k-points, further k-points of its own for the field's response): 35 s on 4 vCPUs (Intel Xeon).", "r²SCAN single point with band energies (4 atoms, 144 k-points, bands at 56 k-points): 9 s on 4 vCPUs (Intel Xeon).", "Together these used 2.9 vCPU-minutes."]}}